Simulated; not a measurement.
{"formula": "MnP2S6", "space_group": "R3", "property": "one free layer's structure and bands, and the energy to peel it off the crystal", "method": {"name": "r²SCAN+rVV10, with HSE06 for the gap that is marked so", "program": "dft", "known_error": "Layers with moments or a Hubbard U are all but untested against measurement, and in our tests of r²SCAN+rVV10 on others its exfoliation energies lay within the wide scatter of measurements for three crystals and 35% under the one measurement for a fourth, the gaps of 11 monolayers were on average a fifth narrower than tunnelling spectra give on a substrate (which itself narrows them), and the ionisation energies of three dichalcogenides were within 0.15 eV of the usual values on a substrate, so that with the narrow gaps their affinities came out 0.4 to 0.6 eV too large, while wide-gap BN's ionisation energy was 1.5 eV too small. Those tests were all without HSE06."}, "notes": ["The layer's values leave out spin–orbit coupling.", "The free layer keeps the order of spins that it has within the crystal, and no other was tried.", "The shortest contact between the crystal's layers is S–S.", "The layer was relaxed with about 14 Å of vacuum between its images, keeping its symmetry, and wasn't tested for distortions or unstable vibrations. Its cell is converged to about 0.3% by its stress, with any steps made between relaxations in fixed cells.", "The space group and the ground state are the bulk crystal's, as are the sizes of the errors in the later notes, though their warnings about the method hold for the layer too.", "The remaining notes are on the crystal's structure and ground state.", "Without a U, the gap in r²SCAN+rVV10 of a compound with moments on an open d shell can be several times too narrow.", "r²SCAN+rVV10 can choose the wrong magnetic order, or give one to a crystal that really has none."], "caution": "Some of these results are doubtful; see the notes after them.", "structure": {"free_layer": {"layer_group_in_its_standard_setting": "p312", "cell": {"a": 5.847, "b": 5.847, "gamma": 120.0}, "columns": ["element", "x", "y", "height_Å", "moment_within_its_sphere_μB"], "atoms": [["Mn", 0.3333, 0.6667, 0.0, 3.13], ["P", 0.6667, 0.3333, -1.072, 0.01], ["P", 0.6667, 0.3333, 1.072, 0.01], ["S", 0.0178, 0.6536, -1.567, -0.04], ["S", 0.3464, 0.3642, -1.567, -0.04], ["S", 0.6358, 0.9822, -1.567, -0.04], ["S", 0.0178, 0.3642, 1.567, -0.04], ["S", 0.3464, 0.9822, 1.567, -0.04], ["S", 0.6358, 0.6536, 1.567, -0.04]], "relaxed_in": "r²SCAN+rVV10"}, "bulk_crystal": {"cell": {"a": 5.838, "c": 19.086}, "sites": [["Mn", "3a", 0, 0, 0], ["P", "3a", 0, 0, 0.2766], ["P", "3a", 0, 0, 0.3893], ["S", "9b", 0.0111, 0.3157, 0.0817], ["S", "9b", 0.0101, 0.6953, 0.9182]], "relaxed_in": "r²SCAN+rVV10", "starting_structure": "a calculated one from the Alexandria database"}}, "values": {"exfoliation_energy_meV_per_Å2": 16.7, "exfoliation_energy_meV_per_atom": 55, "layer_band_gap_eV": 0.8, "layer_gap_is_direct": false, "layer_least_direct_gap_within_one_spin_eV": 0.98, "layer_valence_top_at": "K", "layer_conduction_bottom_at": "a point 0.6 of the way from Γ to K", "layer_band_gap_hse06_eV": 1.13, "layer_ionisation_energy_eV": 6.43, "layer_electron_affinity_eV": 5.63, "layer_magnetic_order": "ferromagnetic", "layer_net_moment_μB_per_formula_unit": 3.0, "layer_thickness_between_outermost_nuclei_Å": 3.13, "layer_strain_when_freed_percent": 0.2, "layer_spacing_in_the_crystal_Å": 6.36, "shortest_contact_between_layers_Å": 3.72}, "ground_state": {"method": "r²SCAN+rVV10", "program": "dft", "energy_above_hull_meV_per_atom": 41, "magnetic_order": "ferromagnetic"}, "notes_on_the_results": {"notes": ["Where the edges lie is less sure than the gap, since other valleys may come close.", "In HSE06, by the DFT code, at the same positions and without spin–orbit coupling, the layer's gap is 1.13 eV. The crystal's gap in HSE06 is 1.07 eV."]}, "run_times": {"this_property": ["r²SCAN+rVV10 single point, 6 runs (9 atoms, 6×6×6 k-mesh, spin-polarised): 5 to 15 s each on 16 vCPUs (AMD EPYC), summing to 57 s.", "r²SCAN+rVV10 single point, 2 runs (9 atoms, 36 k-points, spin-polarised, cell with vacuum): 19 s each on 4 vCPUs (AMD EPYC).", "r²SCAN+rVV10 relaxation in a fixed cell, 3 runs (9 atoms, 36 k-points, spin-polarised, cell with vacuum): from 8 s (4 steps) to 11 s (5 steps) on 16 vCPUs (AMD EPYC), summing to 29 s.", "r²SCAN+rVV10 single point with band energies, 3 runs (9 atoms, 36 k-points, spin-polarised, cell with vacuum): from 12 s (bands at 48 k-points) to 21 s (bands at 56 k-points) on 16 vCPUs (AMD EPYC), summing to 50 s.", "HSE06 single point with band energies, 4 runs (9 atoms, spin-polarised): from 31 s (50 k-points, bands at 3 k-points) to 47 s (12 k-points, bands at 4 k-points, cell with vacuum) on 16 vCPUs (AMD EPYC), summing to 2.5 min.", "PBEsol+U single point, 12 runs (9 atoms, spin-polarised): from 5 s (16 k-points) to 10 s (9 k-points, cell with vacuum) on 4 vCPUs (AMD EPYC), summing to 99 s.", "PBEsol+U search for the lowest filling of the orbitals, 2 runs (9 atoms, spin-polarised, light settings): 5 s (9 k-points, cell with vacuum) and 5 s (16 k-points) on 4 vCPUs (AMD EPYC).", "Together these used 86 vCPU-minutes."]}}